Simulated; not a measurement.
{"formula": "Sr2NiCuAl4", "space_group": "Amm2", "property": "optical response and colour of a metal", "method": {"name": "r²SCAN", "program": "dft", "known_error": "In our tests on 21 metals, its reflectance near 633 nm missed the measured one by 4 percentage points in the median, but by 19 to 28 in copper, TiN and AuAl₂, and in an earlier test by 38 in VN."}, "notes": ["The spectrum is that of independent particles, without local fields or spin–orbit coupling. The free electrons' damping isn't calculated, but taken as 0.1 eV. The transitions between bands are smeared by 0.1 eV, and their lifetimes, which would smooth peaks and dips, are left out.", "A reflectance is a flat surface's at normal incidence, and the colour is that of its mirror reflection in daylight. They and ε are means over polarisations. The film is free-standing and has that mean ε, and the sunlight is AM1.5G. The sphere is far smaller than the wavelength, and a value for a range is a mean over photon energy. The dip is the lowest clear local minimum from 390 to 750 nm, and its place is only rough.", "The lowest plasmon is taken as the first energy at which ε₁ rises through zero with an ε₂ under 2, or under 5 if that zero is sharp. The strongest peak of energy loss can lie far higher. Over 8 eV ε₁ often grazes zero, so the plasmon can be many eV wide, and another zero could have counted. Its energy hasn't been tested against measurement."], "values": {"unscreened_plasma_energy_of_free_electrons_eV": 4.25, "least_unscreened_plasma_energy_over_polarisations_eV": 3.48, "polarisation_of_plasmon_and_onset": "along b", "lowest_plasmon_eV": 12.5, "interband_onset_eV": null, "reflectance_percent": {"450 nm": 46, "550 nm": 43, "633 nm": 43, "650 nm": 44}, "permittivity_at_633_nm": {"ε1": -0.09, "ε2": 10}, "dip_in_reflectance": {"wavelength_nm": 620, "reflectance_percent": 43}, "interband_ε2": {"0.5 eV": 58, "0.75 eV": 45, "1 eV": 21, "1.25 eV": 15, "1.5 eV": 13, "2 eV": 10, "3 eV": 12, "5 eV": 5.2}, "plasmonic_quality_−ε1/ε2_at_633_nm": 0.01, "colour_CIELAB": {"L*": 72, "a*": 0, "b*": -2, "C*": 2}, "sunlight_absorbed_by_an_opaque_piece_percent": 43, "daylight_through_a_10_nm_film_percent": 36, "width_of_hyperbolic_range_eV": 0.0, "absorption_of_a_small_sphere_in_water_um2_per_um3": {"400 to 700 nm": 20, "700 to 1350 nm": 8.4}, "mean_interband_ε2_from_800_to_2500_nm": 28}, "structure": {"cell": {"a": 7.19, "b": 4.118, "c": 11.485}, "sites": [["Sr", "2a", 0, 0, 0], ["Sr", "2b", 0.5, 0, 0.0878], ["Ni", "2a", 0, 0, 0.2673], ["Cu", "2b", 0.5, 0, 0.8154], ["Al", "4c", 0.182, 0, 0.7274], ["Al", "4c", 0.308, 0, 0.3594]], "relaxed_in": "r²SCAN", "starting_structure": "a calculated one from the Open Quantum Materials Database"}, "ground_state": {"method": "r²SCAN", "program": "dft", "energy_above_hull_meV_per_atom": 10, "magnetic_order": "none"}, "notes_on_the_results": {"notes": ["The free electrons' plasma energy is 4.25 eV (4.5 along a, 4.7 along b and 3.5 along c). The plasmon is given for light polarised along b, where the crystal conducts best. That polarisation's ε₁ first rises through zero at 1.91 eV, but with an ε₂ of 11 that is too damped to count as a plasmon. The lowest zero that is sharp, or has little loss, is the plasmon at 12.50 eV.", "Up to 8 eV, the mean ε₂ of the transitions between bands has a local peak of 13 at 2.5 eV. For light polarised along b, the ε₂ of the transitions between bands is already over 1 at 0.3 eV, the lowest energy that is looked at, so no onset is given. A clear window, in which it stays under 1 just above the plasmon, is looked for only where the plasmon lies under 5 eV.", "At 633 nm, by axis, ε is 1.1 + 8.0i along a, 0.54 + 12i along b and −1.9 + 12i along c. Depending on the polarisation, it reflects 36% along a, 44% along b and 48% along c, a contrast of 12 points.", "The absorption of a small sphere of it in water has no strong, clear peak between 0.5 and 5 eV, but rises to 105 μm² per μm³ by 5 eV. The sphere's plasmon needs ε₁ near −3.5 and a small ε₂.", "From 1.92 eV to 4.51 eV, ε₁ is negative for one polarisation and positive for another. But to count as hyperbolic it has to be larger in size than ε₂ in both, and no such range is 0.05 eV wide. Within that stretch it comes nearest at 3.92 eV, where ε is −6.3 + 6.8i along a, −3.0 + 9.6i along b and 1.8 + 7.2i along c."]}, "run_times": {"this_property": ["r²SCAN single point with independent-particle optics (8 atoms, 384 k-points, 64 empty bands, k·p interpolation between the k-points): 7.8 min on 4 vCPUs (AMD EPYC)."]}}